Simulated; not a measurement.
{"formula": "Ga2O3", "space_group": "C2/m", "property": "an insulator's quasiparticle gap, as photoemission measures it", "method": {"name": "a repeat of G₀W₀, starting from the crystal as relaxed in r²SCAN", "program": "VASP 6.6.1", "settings": {"start": "r²SCAN"}, "as_run": ["G₀W₀ was repeated only on a coarser k-mesh and with the smaller bases, with no estimate of the repeat's own error. The corrections for finer meshes and for the largest basis are our DFT code's in both results, and are unchecked."], "by_quantity": ["band gap, least direct gap: G₀W₀ from r²SCAN"], "the_first_calculation_in_general": "One step of many-body perturbation theory corrects a starting functional's band edges for screened exchange and correlation. Excitons, phonons and spin–orbit coupling, which usually lower absorption edges, are left out. Started from r²SCAN it averaged 0.1 eV above 24 simple solids' measured gaps, and started from HSE06 0.3, scattering by 0.2. From r²SCAN, shallow filled d levels left gaps too narrow, by 1.4 eV in CuCl and 0.5 in ZnO, probably partly because our basis is incomplete. Our DFT code calculates the quasiparticle levels. Our own scripts extrapolate them in plane waves and k-points, interpolate the corrections onto the crystal's denser bands, and for heavy atoms may estimate spin–orbit coupling from its effect in r²SCAN."}, "notes": ["VASP repeated G₀W₀ from r²SCAN on the ground state's structure, with its own PAW files, on 6 k-points. VASP also repeated the runs that extrapolate the basis, up to a cutoff of 165 eV in the screening, on a coarse mesh. The corrections for finer meshes and higher cutoffs are our DFT code's."], "caution": "Some of these results are doubtful; see the notes after them.", "structure": {"cell": {"a": 12.257, "b": 3.039, "c": 5.808, "beta": 103.8}, "sites": [["Ga", "4i", 0.0905, 0, 0.2948], ["Ga", "4i", 0.3413, 0, 0.1855], ["O", "4i", 0.1642, 0, 0.6091], ["O", "4i", 0.1733, 0, 0.0635], ["O", "4i", 0.4963, 0, 0.7562]], "relaxed_in": "r²SCAN", "starting_structure": "a measured one from the Crystallography Open Database"}, "values": {"band_gap_by_G₀W₀_from_r²SCAN_in_eV": 4.83, "least_direct_gap_by_G₀W₀_from_r²SCAN_in_eV": 4.92, "excess_of_the_least_direct_gap_over_the_band_gap_by_G₀W₀_from_r²SCAN_in_eV": 0.09}, "notes_on_the_results": {"notes": ["Band gap by G₀W₀: 4.83 eV with VASP's runs in place of those of our DFT code, against 4.84 from our DFT code alone. The least direct gap is 4.92 eV, against 4.94.", "G₀W₀ was repeated only on a coarser k-mesh and with the smaller bases, with no estimate of the repeat's own error. The corrections for finer meshes and for the largest basis are our DFT code's in both results, and are unchecked."]}, "run_times": {"this_calculation": ["VASP, G₀W₀@r²SCAN quasiparticle energies with their ground state, 3 runs (10 atoms, 6 k-points): from 2.9 min (304 bands, 100 eV screening cutoff) to 3.6 min (560 bands, 165 eV screening cutoff) on 16 vCPUs (AMD EPYC), summing to 9.4 min."]}}